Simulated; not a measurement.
{"material": "amorphous Hf₀.₇Nb₀.₃O₁.₅₆N₀.₃₉ on SiGe₃", "family": "amorphous insulators on silicon, germanium and other cubic channels", "design": {"channel": "SiGe3", "host": "Hf", "guest": "Nb", "share": 0.3, "nitrogen": 0.2}, "what": "band alignment of amorphous Hf₀.₇Nb₀.₃O₁.₅₆N₀.₃₉ and SiGe₃(001), as the mean of 10 stacks", "method": "A stack is periodic, with two abrupt interfaces on SiGe₃(001), and has no native oxide, interlayer, hydrogen or fixed charge. The insulator has just enough extra anions to take the electrons of the faces' cut bonds. The channel is an unstrained, ordered cell of eight atoms, and not a random alloy. The insulator was melted and quenched between the faces by the learned potential PET-MAD, with every mass set to 25 u, under restraints that keep the channel whole, its back bonds free of anions, the anions apart and the film unpolarised. Then r²SCAN relaxed it for up to about eight steps at one k-point, with the channel's inner planes held, and lined up the two sides by the potentials at their atoms. The insulator's edges are medians over 6 cells of the glass alone, which PET-MAD quenched and r²SCAN relaxed. They are from PBE0 with 1/ε∞ of exact exchange, in one snapshot of PET-MAD's zero-point and 300 K vibrations. The channel's edges are HSE06's at r²SCAN's lattice, with the valence edge raised as spin–orbit coupling raises r²SCAN's. The code is our DFT code, but for the channel's lattice and spin–orbit shift and the glass's ε∞, which are VASP's. The optical permittivity is from r²SCAN in VASP.", "check_against_measurements": {"summary": "This method failed its check, against internal photoemission from one group on 12 channels and photoemission from seven groups on silicon. Between channels, a change in the insulator's conduction edge over the channel's valence edge was 0.68 eV off (root mean square), where 0.5 was allowed and predicting no change gives 0.70. A change of insulator was 0.69 eV off for electrons, against 0.64, and 0.87 for holes, against 0.92. Without silica, both were about twice as far off as predicting no change. Against internal photoemission, the conduction edges of insulators other than silica lay 0.5 eV too low on silicon, on average, and 0.5 eV too high on germanium. Barriers for holes were 0.7 eV too high on average, and Al₂O₃'s and HfO₂'s on silicon 0.9 to 2.3 eV too high. Nine of the alloy channels weren't compared, SiGe among them. The channel's gap, which the barrier for electrons subtracts, is unchecked, as are the density, the permittivity and the bonds.", "properties": {}}, "caveats": ["The potential feels no long-range field, and it sets where the ions near the interface end up, and so the interface's dipole. Melting eight pairs again in r²SCAN moved their mean barriers by up to 0.7 eV, and the standard errors leave that out.", "A stack has a gap if r²SCAN gives it over 0.3 eV at its one k-point. The others are averaged in, and the mean is unsound if they are the majority.", "By our own rule, a cell is partly crystallised if its cations' strongest Bragg peak is over half a perfect crystal's. Glassy ones have 0.15 to 0.4 of it, and some lie between.", "The hybrid's gaps of these glasses can miss those of real films by about 2 eV either way. Silica's is 9.9 eV against a measured 8.9 (Afanas'ev and Stesmans, 2000)."], "percent_of_stacks_with_a_gap": 100.0, "channel_gap_ev": 0.817, "values": {"electron_barrier_ev": 0.993, "hole_barrier_ev": 2.296, "insulator_gap_ev": 4.107, "density_g_cm3": 7.808, "optical_permittivity": 4.992}, "standard_errors_of_sampling": {"electron_barrier_ev": 0.075, "hole_barrier_ev": 0.077, "insulator_gap_ev": 0.032, "density_g_cm3": 0.127, "optical_permittivity": 0.094}, "standard_deviation_between_stacks_ev": 0.193, "with_the_glass_edges_from": {"r2scan": {"electron_barrier_ev": 0.535, "hole_barrier_ev": 1.668}, "hse06": {"electron_barrier_ev": 0.835, "hole_barrier_ev": 2.216}, "dielectric_dependent_pbe0_at_rest": {"electron_barrier_ev": 1.04, "hole_barrier_ev": 2.385}}, "partly_crystallised_but_counted_with_the_rest": {"stacks": "0 of 10", "cells_of_the_glass": "0 of 6"}, "definitions": "The barrier for holes is the channel's valence edge less the insulator's, and that for electrons is the insulator's conduction edge less the channel's. By our own rule, the glass's valence edge passes over one filled level for every 20 anions, which in oxides usually puts it 0.2 to 0.7 eV under the highest, and with nitrogen can put it further. Its conduction edge passes over up to as many empty levels that are spread over fewer than ten atoms.", "run_times": ["r²SCAN and HSE06 on the channel's crystal in our DFT code (8 atoms): 227 s on 16 vCPUs (AMD EPYC).", "melt, quench and vibrations of the glass with PET-MAD, 6 runs (100 atoms): 852 to 2,712 s each on 4 vCPUs (AMD EPYC, Intel Xeon).", "r²SCAN relaxation of the glass in our DFT code, 6 runs (100 atoms): 165 to 1,984 s each on 16 vCPUs (AMD EPYC, Intel Xeon).", "levels of the glass in our DFT code, once with HSE06 and twice with dielectric-dependent PBE0, 6 runs (100 atoms): 348 to 822 s each on 16 vCPUs (AMD EPYC, Intel Xeon).", "melt and quench of the insulator on the channel with PET-MAD, 10 runs (221 atoms): 824 to 1,153 s each on 16 vCPUs (AMD EPYC, Intel Xeon).", "r²SCAN relaxation of the stack in our DFT code, 10 runs (221 atoms): 248 to 1,446 s each on 16 vCPUs (AMD EPYC, Intel Xeon)."]}